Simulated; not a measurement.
{"formula": "KrF2", "space_group": "I4/mmm", "property": "electric field gradients and quadrupole couplings", "method": {"name": "r²SCAN+rVV10", "program": "dft", "known_error": "In our tests on 74 crystals, 83 quadrupole couplings of various elements lay typically 10% from the measured ones, and within 25% four times in five, though small ones can be far off."}, "notes": ["The gradients are for atoms at rest. Vzz is the tensor's principal value of largest size. A coupling is the size of eQVzz/h, for the isotope's tabulated quadrupole moment Q (Stone, IAEA, INDC(NDS)-0833, 2021).", "The remaining notes are on the crystal's structure and ground state.", "In a crystal of molecules, the gap in r²SCAN+rVV10 was typically 35 to 45% narrower than by G₀W₀ in our tests."], "values": {"sites": {"Kr": {"Vzz_1e21_V_per_m2": 158, "asymmetry": 0.0, "Vzz_axis": "along c (towards a neighbouring F)", "isotope": "83Kr", "quadrupole_coupling_size_MHz": 992, "highest_NQR_line_MHz": 165}, "F": {"Vzz_1e21_V_per_m2": 30.0, "asymmetry": 0.0}}}, "structure": {"cell": {"a": 4.038, "c": 6.465}, "sites": [["Kr", "2a", 0, 0, 0], ["F", "4e", 0, 0, 0.2942]], "relaxed_in": "r²SCAN+rVV10", "starting_structure": "a measured one from the Crystallography Open Database"}, "ground_state": {"method": "r²SCAN+rVV10", "program": "dft", "energy_above_hull_meV_per_atom": 0, "magnetic_order": "none"}, "notes_on_the_results": {"notes": ["By Löwdin's projections, Kr's p orbital along the axis of Vzz holds 0.99 electrons, and the two across it 1.99 each on average. These counts move charge from anions to cations, so they compare only between sites with like neighbours, and to about 0.03 electron. In our tests such counts followed large changes of a gradient, but not always those of about 10%.", "The remaining notes are on the crystal's structure and ground state.", "Its volume ends 7% smaller than in the measured structure from which it began. The calculation leaves out thermal and zero-point expansion."]}, "run_times": {"this_property": ["r²SCAN+rVV10 single point with electric field gradients (3 atoms, 9×9×9 k-mesh): 4 s on 4 vCPUs (AMD EPYC).", "r²SCAN+rVV10 single point (3 atoms, 9×9×9 k-mesh): 5 s on 4 vCPUs (AMD EPYC).", "Together these used 36 vCPU-seconds."]}}